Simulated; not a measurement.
{"formula": "Ba3TiS5", "space_group": "I4/mcm", "property": "phonon spectrum", "method": {"name": "harmonic phonons by finite displacements in r²SCAN+rVV10", "program": "The DFT code for the forces and phonopy 4.13 for the interpolation, with our own scripts for the force constants and sums", "known_error": "In our tests of r²SCAN on insulators without moments, the highest optical frequency at Γ, without any longitudinal shift, was typically 1.3% from the measured one (91 crystals) and the entropy at 298 K 1.2% (62), with nine in ten within about 6 and 4%, but one soft polar mode was 30% too low."}, "notes": ["The force constants are from frozen waves at 4 distinct wavevectors, on a superlattice that is at least 16 Å across.", "The LO–TO splitting is from Born charges and ε∞ found by perturbation theory with r²SCAN.", "The optical frequencies at Γ are without the shift of the longitudinal modes.", "The sums over the modes are given whether or not the crystal survives to each temperature, and leave out anharmonicity and thermal expansion.", "An instability between the calculated wavevectors could be missed, as could a weak one to a uniform strain.", "The Debye temperature is that of a Debye spectrum with the same mean frequency, and can lie far from the usual one, which rests on the sound waves.", "The dispersion's lines are in the reciprocal axes of the conventional cell, and run from Γ up to the wave that doubles the primitive cell. A point with * is interpolated, which is least sure for the lowest branches, and can make a real mode imaginary. At ζ = 0 the longitudinal modes have their shift for that direction.", "Wavevectors q are in the reciprocal axes of the conventional cell.", "The remaining notes are on the crystal's structure and ground state.", "The gap in r²SCAN+rVV10 is typically 20 to 30% too narrow, by our tests."], "structure": {"cell": {"a": 8.421, "c": 13.869}, "sites": [["Ba", "4a", 0, 0, 0.25], ["Ba", "8h", 0.1612, 0.6612, 0], ["Ti", "4b", 0, 0.5, 0.25], ["S", "4c", 0, 0, 0], ["S", "16l", 0.1492, 0.6492, 0.3478]], "relaxed_in": "r²SCAN+rVV10", "starting_structure": "a measured one from the Crystallography Open Database"}, "values": {"has_imaginary_modes": false, "highest_frequency_cm-1": 500, "optical_frequencies_at_gamma_cm-1": [50, 53, 58, 58, 67, 67, 70, 70, 74, 81, 81, 88, 97, 99, 102, 102, 102, 104, 104, 113, 114, 116, 116, 119, 119, 136, 138, 138, 148, 163, 164, 179, 179, 185, 190, 190, 190, 190, 203, 207, 221, 221, 222, 413, 415, 462, 462, 462, 462, 467, 471], "highest_longitudinal_frequency_at_gamma_cm-1": 500, "frequencies_at_zone_boundary_cm-1": {"q = (0, 0, 1)": [31, 55, 55, 58, 58, 60, 61, 65, 65, 72, 86, 86, 88, 89, 93, 93, 94, 94, 99, 99, 103, 105, 108, 109, 109, 127, 140, 140, 142, 142, 144, 145, 155, 167, 172, 178, 178, 189, 189, 199, 199, 201, 211, 212, 212, 213, 415, 418, 453, 453, 466, 472, 472, 500], "q = (1/2, 1/2, 0)": [41, 44, 49, 52, 62, 62, 64, 68, 73, 73, 73, 75, 77, 88, 91, 92, 94, 95, 102, 104, 105, 106, 109, 110, 125, 127, 127, 137, 139, 140, 142, 144, 150, 153, 181, 181, 190, 192, 193, 194, 195, 197, 205, 211, 212, 234, 415, 416, 452, 463, 466, 469, 479, 479], "q = (1/2, 0, 1/2)": [43, 43, 52, 52, 56, 56, 68, 68, 71, 71, 78, 78, 85, 85, 86, 86, 100, 100, 104, 104, 110, 110, 112, 112, 117, 117, 122, 122, 130, 130, 151, 151, 162, 162, 180, 180, 190, 190, 190, 190, 205, 205, 211, 211, 215, 215, 415, 415, 458, 458, 470, 470, 479, 479]}, "dispersion_cm-1": {"(ζ, 0, 0)": {"ζ = 0": [0, 0, 0, 50, 53, 59, 59, 67, 67, 70, 73, 74, 81, 81, 88, 97, 99, 102, 102, 103, 104, 104, 113, 114, 116, 116, 119, 136, 138, 138, 145, 148, 163, 164, 179, 180, 185, 190, 190, 191, 203, 207, 218, 221, 222, 224, 413, 415, 462, 462, 462, 467, 471, 485], "ζ = 1/2*": [43, 45, 50, 53, 54, 64, 65, 69, 73, 74, 77, 77, 80, 85, 87, 88, 88, 98, 101, 106, 107, 108, 111, 117, 117, 121, 122, 128, 129, 132, 150, 152, 157, 167, 179, 179, 188, 189, 191, 197, 199, 206, 210, 212, 215, 218, 414, 416, 456, 460, 468, 469, 478, 481], "ζ = 1": [31, 55, 55, 58, 58, 60, 61, 65, 65, 72, 86, 86, 88, 89, 93, 93, 94, 94, 99, 99, 103, 105, 108, 109, 109, 127, 140, 140, 142, 142, 144, 145, 155, 167, 172, 178, 178, 189, 189, 199, 199, 201, 211, 212, 212, 213, 415, 418, 453, 453, 466, 472, 472, 500]}, "(ζ, ζ, 0)": {"ζ = 0": [0, 0, 0, 50, 53, 59, 59, 67, 67, 70, 73, 74, 81, 81, 88, 97, 99, 102, 102, 103, 104, 104, 113, 114, 116, 116, 119, 136, 138, 138, 145, 148, 163, 164, 179, 180, 185, 190, 190, 191, 203, 207, 218, 221, 222, 224, 413, 415, 462, 462, 462, 467, 471, 485], "ζ = 1/4*": [31, 36, 50, 51, 53, 54, 63, 63, 69, 72, 77, 78, 82, 84, 86, 94, 97, 98, 101, 102, 105, 106, 109, 112, 118, 123, 124, 127, 139, 140, 142, 144, 157, 174, 174, 183, 185, 190, 192, 192, 194, 209, 210, 212, 217, 233, 414, 415, 457, 463, 464, 468, 474, 483], "ζ = 1/2": [41, 44, 49, 52, 62, 62, 64, 68, 73, 73, 73, 75, 77, 88, 91, 92, 94, 95, 102, 104, 105, 106, 109, 110, 125, 127, 127, 137, 139, 140, 142, 144, 150, 153, 181, 181, 190, 192, 193, 194, 195, 197, 205, 211, 212, 234, 415, 416, 452, 463, 466, 469, 479, 479]}, "(0, 0, ζ)": {"ζ = 0": [0, 0, 0, 50, 59, 59, 66, 67, 67, 70, 70, 74, 81, 81, 88, 97, 99, 102, 102, 102, 104, 104, 114, 116, 116, 119, 119, 122, 138, 138, 148, 163, 164, 179, 179, 185, 186, 190, 190, 191, 191, 203, 208, 221, 221, 222, 413, 415, 462, 462, 462, 462, 471, 500], "ζ = 1/2*": [33, 33, 47, 49, 63, 63, 68, 68, 72, 73, 73, 73, 73, 85, 85, 88, 97, 97, 102, 104, 110, 111, 111, 111, 116, 116, 128, 130, 139, 139, 147, 155, 169, 173, 177, 181, 181, 184, 184, 197, 197, 203, 209, 217, 217, 218, 414, 416, 455, 455, 469, 469, 469, 500], "ζ = 1": [31, 55, 55, 58, 58, 60, 61, 65, 65, 72, 86, 86, 88, 89, 93, 93, 94, 94, 99, 99, 103, 105, 108, 109, 109, 127, 140, 140, 142, 142, 144, 145, 155, 167, 172, 178, 178, 189, 189, 199, 199, 201, 211, 212, 212, 213, 415, 418, 453, 453, 466, 472, 472, 500]}}, "density_of_states": {"bin_width_cm-1": 25, "percent_of_modes": [0, 5, 15, 14, 16, 9, 5, 12, 9, 1, 0, 0, 0, 0, 0, 0, 4, 0, 8, 3]}, "mean_frequency_cm-1": 172, "mean_frequency_by_element_cm-1": {"Ba": 83, "Ti": 306, "S": 200}, "debye_temperature_of_the_mean_frequency_K": 331, "widest_gap_cm-1": 178, "branch_groups": [{"branches": 46, "range_cm-1": [0, 235], "kinetic_energy_percent": {"S": 54, "Ba": 39}}, {"branches": 2, "range_cm-1": [413, 418], "kinetic_energy_percent": {"S": 99}}, {"branches": 6, "range_cm-1": [452, 500], "kinetic_energy_percent": {"S": 52, "Ti": 48}}], "zero_point_energy_meV_per_atom": 32.1, "vibrational_free_energy_meV_per_atom": {"50 K": 31, "100 K": 26, "200 K": 4, "298 K": -29, "600 K": -171, "1000 K": -419}, "vibrational_entropy_J_per_K_mol_atoms": {"50 K": 5.2, "100 K": 14.2, "200 K": 27.5, "298 K": 36.4, "600 K": 53.0, "1000 K": 65.6}, "isochoric_heat_capacity_J_per_K_mol_atoms": {"50 K": 9.3, "100 K": 16.4, "200 K": 21.3, "298 K": 23.0, "600 K": 24.4, "1000 K": 24.7}, "isochoric_specific_heat_at_298_K_J_per_g_K": 0.334, "mean_on_site_force_constant_N_per_m": {"Ba": 65, "Ti": 337, "S": 103}, "rms_displacement_along_one_axis_at_298_K_Å": {"Ba": 0.109, "Ti": 0.087, "S": 0.122}, "rms_displacement_along_one_axis_at_0_K_Å": {"Ba": 0.041, "Ti": 0.042, "S": 0.06}, "rms_displacement_by_axis_at_298_K_Å": {"Ba": {"c": 0.117, "perpendicular to c": 0.105}, "Ti": {"c": 0.077, "perpendicular to c": 0.092}, "S": {"c": 0.123, "perpendicular to c": 0.121}}}, "ground_state": {"method": "r²SCAN+rVV10", "program": "dft", "energy_above_hull_meV_per_atom": 0, "magnetic_order": "none"}, "notes_on_the_results": {"notes": ["The zone's boundary is listed only where a wave doubles the cell. The softest mode there has 59% of its kinetic energy on S and 41% on Ba. S moves furthest."]}, "run_times": {"this_property": ["r²SCAN+rVV10 single point (18 atoms, 4×4×4 k-mesh): 27 s on 4 vCPUs (AMD EPYC).", "r²SCAN+rVV10 single point, 41 runs: from 17 s (18 atoms, 4×4×4 k-mesh) to 64 s (36 atoms, 32 k-points) on 16 vCPUs (AMD EPYC), summing to 24 min.", "r²SCAN DFPT permittivity and Born charges with their ground state (18 atoms, 32 k-points, further k-points of its own for the field's response): 24 s on 16 vCPUs (AMD EPYC).", "phonopy, phonon spectrum and thermal properties from given force constants (18 atoms): 5 s on 4 vCPUs (Intel Xeon).", "phonopy, phonon density of states from given force constants (18 atoms): 2 s on 4 vCPUs (Intel Xeon).", "phonopy, phonon dispersion from given force constants (18 atoms): 2 s on 4 vCPUs (Intel Xeon).", "Together these used 6.7 vCPU-hours."]}}